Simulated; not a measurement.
{"molecule": "Ga(CF3)3", "what": "The cross section and rate for the ionisation of tris(trifluoromethyl)gallium by electrons, with its polarisability, in the gas", "formula": "C3F9Ga", "ligands": {"CF3": "trifluoromethyl"}, "about": "Each species is calculated as one molecule in vacuum, in its lowest form found. Molecules are chosen to fill series, and some have never been made.", "series": ["The ions of M(CF3)3, in the gas", "The ions of GaX3, in the gas", "The ions of GaMe₃₋ₙ(CF3)ₙ, in the gas", "The ions of Ga(CF3)ₙ, in the gas"], "method": {"structure": "The lowest form found of the neutral, a singlet, from starts that the learned potential OrbMol-v2 proposed. It was relaxed in ωB97X-D3(BJ), in PySCF.", "cross_section": "The binary-encounter-Bethe (BEB) model of Kim and Rudd (Phys. Rev. A 50, 3954), a formula with no fitted constant, on the binding and kinetic energies of Hartree–Fock orbitals from PySCF 2.15.1. Those are in def2-TZVP. The level with the largest share (99%) of the orbital that ωB97X-D3(BJ)'s ion lacks is moved to ωB97M-V's vertical ionisation energy, as is any that lies above that, and the others keep Hartree–Fock's energies, which are often too deep. The rates depend strongly on those levels, so they're rougher than the peak. It's the total over all the ions that a collision gives, but leaves out excitation followed by autoionisation. Orbitals of like energies are listed together. Atoms beyond Ne have that basis uncontracted, and SBKJC core potentials, after Huo and Kim (Chem. Phys. Lett. 319, 576). Ionisation from those cores is left out.", "on_G₀W₀'s_levels": "The same sum, on ωB97X-D3(BJ)'s orbitals in that basis, with their binding energies from PySCF's G₀W₀ (density-fitted, by analytic continuation), and with no level moved. Each estimates a band of the photoelectron spectrum, without spin–orbit coupling, though beyond about 20 eV a real band often breaks up into satellites. Levels that DFT puts deeper than 40 eV only keep DFT's energies, and are marked so. A level's make-up is Löwdin's, in the free atoms' orbitals.", "dipole_and_polarisability": "ωB97M-V without its VV10 term, in PySCF, with all electrons in x2c-TZVPPall and diffuse functions. The polarisability is the electronic part alone, from the dipole in small static fields."}, "checks_against_measurements": ["On 13 measured peak cross sections of main-group molecules (etchants, CO2 and halides of Si, Ga, Ge and Sn), BEB on Hartree–Fock's levels is off by a mean of 1.54 Å² (20.6%), and it misses the limits that were set beforehand (20% in values, 50% in their differences, and 85% of those with the right sign). Its mean signed error is -9.8%, and its largest is 3.71 Å². Its differences between related molecules are 38% off, and 10 of the 11 that are clearly not zero have the right sign. On those 13, BEB on G₀W₀'s levels is off by 22.7%, and misses the limits too. On 7 more (alcohols, oxides of nitrogen and C2H2), which are too few to judge, the two are off by 12.5% and 20.6%, or 16.1% and 19.5% with a rough value for SiMe4.", "The rates, and the cross sections away from the peak, aren't checked.", "On 240 measured photoelectron bands up to 20 eV, of 50 small closed-shell molecules with no metal (matched in order), G₀W₀ is off by a mean of 0.24 eV (1.6%) and at most 1.0 eV, which passes the limit of 3% that was set beforehand. On 58 measured first bands of closed shells, many with heavy atoms, G₀W₀ is off by a mean of 0.15 eV (1.3%) and at most 0.5 eV, which passes the limit of 3% that was set beforehand. Radicals' aren't checked.", "On 16 measured polarisabilities (of hydrides, halides, three metallocenes and OsO4), ωB97M-V is off by a mean of 0.31 Å³ (3.6%), which passes the limit of 6% that was set beforehand, as do its trends. It had no case like this one, so this counts as unchecked."], "doubts": ["Some of these results are doubtful; see the notes after them."], "vertical_ionisation_energy_eV": {"ωB97M-V": 11.74, "PBE0-D3(BJ)": 11.39, "r²SCAN-D4": 10.95, "B2GP-PLYP-D3(BJ)": 11.78}, "Hartree–Fock_orbitals_[binding_eV,kinetic_eV,electrons]": [[13.3, 66.8, 4, "moved to the ionisation energy"], [16.6, 64.0, 2], [18.2, 93.7, 8], [18.5, 90.7, 10], [19.7, 85.0, 12], [22.5, 73.7, 16], [23.2, 57.6, 2], [26.7, 80.2, 6], [34.6, 349.3, 10], [44.8, 105.4, 12], [47.3, 91.9, 6], [125.7, 166.8, 6], [181.7, 88.6, 2], [313.3, 436.5, 6], [717.1, 1013.4, 18]], "BEB_cross_section_Å²": {"12 eV": 0.028, "15 eV": 0.374, "20 eV": 1.22, "30 eV": 5.16, "50 eV": 10.4, "70 eV": 13.0, "100 eV": 14.4, "200 eV": 13.8, "500 eV": 9.49, "1000 eV": 6.17}, "its_peak": {"eV": 124, "Å²": 14.6}, "BEB_rate_coefficient_for_Maxwellian_electrons_m³_per_s": {"kT = 2 eV": {"value": 5.2e-17, "with_the_methods'_highest_and_lowest_ionisation_energies": [5.1e-17, 8.3e-17]}, "kT = 3 eV": {"value": 6.1e-16, "with_the_methods'_highest_and_lowest_ionisation_energies": [6e-16, 8e-16]}, "kT = 5 eV": {"value": 6.1e-15, "with_the_methods'_highest_and_lowest_ionisation_energies": [6.1e-15, 7e-15]}, "kT = 10 eV": {"value": 5.1e-14, "with_the_methods'_highest_and_lowest_ionisation_energies": [5.1e-14, 5.4e-14]}}, "on_G₀W₀'s_levels": {"G₀W₀_levels_[binding_eV,kinetic_eV,electrons,make-up]": [[12.1, 73.5, 4, "46% F 2p, 24% C 2p"], [15.0, 70.9, 2, "65% F 2p, 25% Ga 4s"], [15.6, 96.3, 6, "100% F 2p"], [16.2, 91.9, 12, "98% F 2p"], [17.2, 85.4, 12, "99% F 2p"], [19.6, 66.3, 4, "63% F 2p, 27% C 2p"], [20.4, 77.3, 12, "75% F 2p"], [20.7, 52.7, 2, "46% F 2p, 36% C 2p"], [23.8, 85.9, 6, "54% F 2p, 20% C 2s"], [28.5, 348.7, 10, "98% Ga 3d"], [38.4, 105.8, 12, "83% F 2s"], [41.0, 90.3, 6, "69% F 2s"], [107.5, 165.7, 6, "100% Ga 3p", "DFT's"], [158.3, 87.9, 2, "99% Ga 3s", "DFT's"], [286.7, 436.0, 6, "100% C 1s", "DFT's"], [675.2, 1012.8, 18, "100% F 1s", "DFT's"]], "BEB_cross_section_Å²": {"15 eV": 0.292, "20 eV": 2.05, "30 eV": 7.12, "50 eV": 13.2, "70 eV": 15.9, "100 eV": 17.3, "200 eV": 16.2, "500 eV": 11.0, "1000 eV": 7.12}, "its_peak": {"eV": 118, "Å²": 17.4}, "BEB_rate_coefficient_for_Maxwellian_electrons_m³_per_s": {"kT = 2 eV": 5.6e-17, "kT = 3 eV": 7.9e-16, "kT = 5 eV": 8.5e-15, "kT = 10 eV": 6.8e-14}, "agreement": "Its first level, at 12.08 eV, is 3% above ωB97M-V's vertical ionisation energy without its spin–orbit shift. Its peak is 19% above that on Hartree–Fock's levels, and its rate at kT = 3 eV is 30% above theirs."}, "in_ωB97M-V": {"dipole_moment_D": 0.05, "mean_polarisability_Å³": 10.8}, "atoms_in_ωB97X-D3(BJ)_Å": "Ga 0.000 0.000 0.000; F -1.518 -0.361 -2.370; C -1.664 -0.485 -1.033; F -2.030 -1.767 -0.790; F -2.706 0.304 -0.672; F 0.963 -0.937 2.467; C -0.010 -0.110 2.014; F -1.180 -0.565 2.512; F 0.211 1.109 2.567; F 2.107 -0.368 -1.819; C 1.656 0.600 -0.984; F 1.393 1.692 -1.743; F 2.679 0.923 -0.164", "notes_on_the_results": {"doubts": ["ωB97M-V probably spreads the hole over the fluorines too widely. For 112 smaller fluorides where r²SCAN is similarly low, its vertical ionisation energy was a median 0.31 eV (2%) below CCSD(T)'s, and mostly 0.1 to 0.5 eV."]}, "run_times": ["ωB97X-D3(BJ) relaxations of a neutral species, with its vibrations, and its single points in four functionals and with spin–orbit coupling, and its ions at that structure, its Hartree–Fock orbitals and its dipole in small fields, in PySCF (13 atoms): 958 s on 16 vCPUs (AMD EPYC).", "ωB97X-D3(BJ) single points of a neutral and its cation, with the neutral's Hartree–Fock orbitals and G0W0 levels, in PySCF (13 atoms): 356 s on 16 vCPUs (Intel Xeon)."]}